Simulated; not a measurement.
{"formula": "Na3Li3Al2F12", "space_group": "Ia-3d", "property": "band gap", "method": {"name": "HSE06, without phonons or spin–orbit coupling, but for the values that name the coupling", "program": "dft"}, "structure": {"cell": {"a": 12.044}, "sites": [["Na", "24c", 0.125, 0, 0.25], ["Li", "24d", 0.375, 0, 0.25], ["Al", "16a", 0, 0, 0], ["F", "96h", 0.0297, 0.0451, 0.6404]], "relaxed_in": "r²SCAN", "starting_structure": "a measured one from the Crystallography Open Database"}, "values": {"band_gap_eV": 9.72, "gap_type": "direct", "valence_top_at": "Γ", "conduction_bottom_at": "Γ", "least_direct_gap_eV": 9.72, "band_gap_with_spin_orbit_eV": 9.72}, "ground_state": {"method": "r²SCAN", "program": "dft", "energy_above_hull_meV_per_atom": 0, "band_gap_eV": 8.3, "magnetic_order": "none"}, "notes_on_the_results": {"notes": ["The valence bands are as high at H, to within 0.01 eV.", "Spin–orbit coupling doesn't change the gap in r²SCAN on this structure, and so is taken not to change HSE06's."], "on_the_method": {"known_error": "In our tests on 19 halides to which it gave over 6 eV, HSE06 was 2 eV narrower than the measured gap on average."}}, "run_times": {"this_property": ["HSE06 single point with band energies (80 atoms, 2×2×2 k-mesh, bands at 1 k-point): 31 s on 32 vCPUs (AMD EPYC).", "r²SCAN+SOC single point with band energies (80 atoms, 3×3×3 k-mesh, with a search for the band edges over many further k-points): 35 s on 16 vCPUs (AMD EPYC).", "Together these used 26 vCPU-minutes.", "Of these, the runs added for a study of the band edges with spin–orbit coupling (methods run: r²SCAN+SOC) used 9.3 vCPU-minutes.", "A calculation may also rest on runs that weren't added for it."]}}